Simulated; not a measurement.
{"formula": "BaFeSi4O10", "space_group": "P2_12_12", "property": "magnetic ordering temperature, exchange couplings and magnons", "method": {"name": "r²SCAN+U (U = 2.5 eV on Fe) fit to collinear orders' energies, with a classical Monte Carlo", "program": "The DFT code and UppASD 6.0.2", "known_error": "On oxides and fluorides with a U it was mostly too low, and came within a quarter of the measured ordering temperature for 7 of 9 in our first test but only 1 of 11 in a second, where it gave 0.1 to 2 times the measured one, and it was far too high for a ferromagnetic iodide."}, "notes": ["These values belong to the calculated collinear order, which may well not be the real one, and another order would have others.", "The couplings are from the energies of collinear orders, with the relaxed crystal held. 15 runs were made, in cells of up to 64 atoms. The k-meshes have 12 to 27 points.", "The Curie–Weiss temperature is much rougher than an ordering temperature, and can have the wrong sign where couplings compete.", "A coupling's neighbours are the number of such pairs that an atom of its first site has, on average.", "With the same couplings, quantum spins S would have mean-field and Curie–Weiss temperatures (S + 1)/S times as large as these classical ones.", "With a U the couplings and magnons may still be too strong. Classical spins order too low, which can hide that in the temperature.", "The remaining notes are on the crystal's structure and ground state.", "In our tests on oxides, the gap in r²SCAN with a U missed measured ones by 0.5 eV on average, and was about as often too wide as too narrow.", "r²SCAN+U can choose the wrong magnetic order, or give one to a crystal that really has none."], "caution": "The crystal's structure or ground state is in some doubt; see the notes after the results.", "structure": {"cell": {"a": 7.416, "b": 7.564, "c": 8.084}, "sites": [["Ba", "2a", 0, 0, 0.0236], ["Fe", "2b", 0, 0.5, 0.81], ["Si", "4c", 0.1846, 0.2798, 0.3279], ["Si", "4c", 0.2426, 0.6844, 0.2948], ["O", "4c", 0.0274, 0.7194, 0.2731], ["O", "4c", 0.1499, 0.2762, 0.8528], ["O", "4c", 0.1923, 0.2552, 0.5263], ["O", "4c", 0.2259, 0.6266, 0.7769], ["O", "4c", 0.2251, 0.9705, 0.7194]], "relaxed_in": "r²SCAN+U (U = 2.5 eV on Fe)", "starting_structure": "a calculated one from the Materials Project"}, "values": {"curie_temperature_K": 0.57, "mean_field_temperature_K": 1.0, "curie_weiss_temperature_K": 1.0, "model_keeps_the_order": true, "magnon_bandwidth_meV": 0.31, "spin_wave_stiffness_meV_Å2": 0.45, "exchange_stiffness_pJ_per_m": 0.0, "mean_spins_with_what_they_induce_μB": {"Fe": 4.0}, "chief_couplings": [{"pair": "Fe–Fe", "distance_Å": 6.12, "neighbours": 4, "J_meV": 0.07}, {"pair": "Fe–Fe", "distance_Å": 7.29, "neighbours": 4, "J_meV": 0.0}, {"pair": "Fe–Fe", "distance_Å": 7.42, "neighbours": 2, "J_meV": -0.02}, {"pair": "Fe–Fe", "distance_Å": 8.08, "neighbours": 2, "J_meV": 0.0}]}, "ground_state": {"method": "r²SCAN+U", "program": "dft", "energy_above_hull_meV_per_atom": 0, "magnetic_order": "ferromagnetic", "kind_of_order_is_decided_in_this_method": false}, "notes_on_the_results": {"notes": ["They are fitted to E = −Σ J e·e over pairs of unit vectors, so a positive J favours parallel spins. There are 5 couplings, out to 8.1 Å, which take in those of longer bonds. Of the couplings, 1 is too small to tell from none, and taken as none. The fit misses the energies by 0.00 meV per spin, where those energies span 0.31 meV per spin.", "All of one atom's couplings add up to: Fe +0.27 meV.", "In the model this order is stable against every small turn, so no spiral, canting or other order lies lower.", "The magnons are from linear spin-wave theory without anisotropy. Their stiffness is the geometric mean of three principal values that run from 0.16 to 1.1 meV Å².", "The remaining notes are on the crystal's structure and ground state.", "The magnetic order is undecided, since the lowest states are too close to rank with confidence.", "The gap depends on the order: in r²SCAN+U and on the same k-points, another state, with opposed spins and no net moment, has a gap that is 0.10 eV wider."]}, "run_times": {"this_property": ["r²SCAN+U single point, 14 runs (spin-polarised): from 17 s (32 atoms, 3×3×3 k-mesh) to 40 s (64 atoms, 18 k-points) on 16 vCPUs (AMD EPYC), summing to 7.5 min.", "r²SCAN+U single point (32 atoms, 3×3×3 k-mesh, spin-polarised): 65 s on 4 vCPUs (Intel Xeon).", "UppASD, classical Heisenberg Monte Carlo temperature scan with the model's ground state and spin waves (2 spins and 12 couplings per cell, supercells of some thousands of spins): 41 s on 16 vCPUs (AMD EPYC).", "Together these used 2.2 vCPU-hours."]}}